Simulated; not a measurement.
{"material": "amorphous SiO₂/largely crystalline HfO₂ with an oxide layer of 75% Al and 25% Ca", "family": "dipole layers between amorphous silica and largely crystalline hafnia", "design": {"dopant": "Ca", "codopant": "Al", "share": 75}, "added_cations_1e14_per_cm2": {"Al": 5.44, "Ca": 1.81}, "method": "Learned potentials made this structure. NEP89 quenched the two films, and PET-MAD relaxed them, and then, with every mass set to 25 u, melted the middle of the stack at 5000 K, held it at 3200 K for 4.5 ps, cooled it to 1400 K in 9 ps and then to 100 K, and relaxed it. r²SCAN at 500 eV (PAW, Γ point, dipole correction) then relaxed it for up to 12 steps, towards 0.12 eV/Å. Atoms tagged 0 stayed where the potentials put them, and those tagged 2 moved as one body. The undoped stacks' and crystalline oxides' values were calculated beforehand in the DFT code, with the same PAW files. A threshold shift is the vacuum step of a blank, which is the same stack with a layer of HfO₂, less this stack's.", "check_against_measurements": "This method missed its check: for six elements, differences between mean shifts were 0.32 V off, where 0.25 was allowed and predicting no change gives 0.44. That supports a large change's direction, and not its size. The other quantities are unchecked. Measured with Al alone, in other stacks: +40 mV for each 10¹⁴/cm² (Suarez-Segovia et al., IEEE Electron Device Letters), and +0.12 V for 0.56 nm of its oxide (Zheng et al., IEEE Transactions on Electron Devices, 2022). No measured shift was compared for Ca.", "limits": "There is no silicon channel, gate metal or fixed charge, and the layer was put at the interface by hand. The potentials have no explicit long-range electrostatics. PET-MAD's energies favour large dipoles more than r²SCAN's do, so it probably exaggerates differences between layers. The slab's free faces can set its gap. The melt's height is fixed by an assumed volume for each oxide, which the added thickness mostly repeats.", "note": "This is one small glass. Its step scatters from glass to glass by 0.6 to 1.2 V, depending on the layer, so only the mean of many is a prediction. A state's shares are as the DFT code divides it among the atoms, and another division would give other shares.", "zero_of_the_shifts": "The blank only adds HfO₂ to HfO₂, which should shift nothing, yet its vacuum step lies 0.26 ± 0.05 V from that of the stack with no layer, for an unknown cause. So the zero of these shifts is unsure by about that much, and those from the blank were mostly more negative than the measured ones. This layer's mean shift is negative from the blank and positive from the stack with no layer, so the calculation doesn't show which way it moves a threshold.", "threshold_shift_of_all_cells_V": {"mean": -0.211, "standard_error": 0.076, "cells": 126, "mean_from_the_stack_with_no_layer": 0.06}, "r2SCAN": {"vacuum_step_hafnia_less_silica_eV": 0.521, "slab_gap_eV": 4.425, "highest_filled_state_shares": {"Si": 0.0, "O": 0.94, "Hf": 0.04, "Al": 0.0, "Ca": 0.01}, "lowest_empty_state_shares": {"Si": 0.06, "O": 0.6, "Hf": 0.18, "Al": 0.04, "Ca": 0.13}, "threshold_shift_V": -0.917, "largest_force_left_eV_per_angstrom": 0.103, "dopants": {"Al": {"effective_coordination_number": 4.35, "oxygen_bond_angstrom": 1.813, "share_of_its_oxygens_on_Si": 0.38, "share_of_its_oxygens_on_Hf": 0.57}, "Ca": {"effective_coordination_number": 4.88, "oxygen_bond_angstrom": 2.349, "share_of_its_oxygens_on_Si": 0.55, "share_of_its_oxygens_on_Hf": 0.64}}, "Si_O_Si_bridges": 42, "oxygens_on_one_Si": 12, "O_O_bonds": 0}, "structure_from_the_learned_potentials": {"cell_angstrom": [10.5, 10.5, 29.0], "elements": "Si O O Si Si Si Si O O Si Si O Si O O O O O O Si O O Si O O O O Si O Si O Si O O O O O O Si O O O Si O Si O Si Si O Si O Si Si O O Si O O O O O O O Si O Si O O O O O O O O O O Hf O O O O O O Hf Hf O Hf Hf Hf Hf O Hf O O Hf Hf Hf O O O O O O Hf Hf O O O O O O O Hf O O Hf O O O O O Hf O Hf O O O O O O O Hf O Hf O Hf Hf O O O Hf O Hf Hf Al O O Al Ca Al O O O Al Ca Al O O Al O O O O", "tags": "1110011111001010100011011001101010001010101110000111001010011011011101011112112112111111121112112111212211211121221112212111221212211211211122111111111111111111111", "positions_angstrom": [[9.398, 0.36, 10.945], [4.892, 4.971, 10.382], [3.428, 7.673, 10.455], [3.596, 3.694, 6.451], [5.059, 10.08, 8.271], [6.553, 3.858, 14.165], [3.581, 6.953, 13.743], [1.77, 10.384, 17.291], [10.041, 1.837, 11.007], [2.135, 7.078, 11.207], [6.963, 6.134, 8.038], [6.933, 4.547, 8.329], [9.988, 8.207, 11.963], [4.485, 0.013, 5.06], [4.087, 8.302, 14.436], [4.47, 0.942, 7.575], [4.82, 10.432, 15.204], [0.477, 1.61, 7.718], [4.698, 9.013, 7.123], [1.615, 8.083, 6.91], [9.025, 3.123, 13.087], [10.277, 5.842, 9.163], [4.222, 6.594, 6.404], [7.885, 0.36, 11.355], [8.039, 3.497, 10.622], [10.227, 4.294, 7.06], [6.672, 10.283, 8.437], [4.371, 8.906, 10.915], [3.128, 3.628, 13.473], [5.058, 1.201, 6.057], [4.256, 1.354, 12.918], [3.952, 9.093, 5.659], [9.921, 10.322, 9.512], [4.401, 7.62, 5.123], [2.312, 8.982, 5.701], [0.42, 6.954, 6.837], [10.456, 4.363, 11.268], [8.428, 6.353, 7.336], [4.382, 3.578, 9.639], [5.656, 6.439, 7.146], [0.712, 7.81, 10.989], [4.059, 3.789, 7.998], [3.097, 2.401, 12.409], [3.477, 2.857, 10.816], [7.245, 3.254, 9.234], [4.502, 2.638, 5.607], [7.608, 0.792, 7.538], [0.862, 3.185, 7.535], [8.03, 2.126, 8.41], [7.148, 7.574, 10.784], [3.011, 8.166, 16.904], [0.777, 4.867, 9.989], [9.959, 5.845, 7.576], [2.048, 3.235, 6.435], [8.61, 8.155, 11.112], [10.395, 0.1, 7.972], [6.946, 7.198, 9.239], [1.39, 3.783, 8.962], [3.802, 5.15, 5.802], [4.362, 9.953, 9.69], [1.677, 1.668, 12.483], [8.996, 0.065, 7.109], [0.205, 4.38, 15.238], [5.594, 5.36, 11.801], [0.916, 9.347, 7.711], [9.385, 3.201, 11.554], [5.775, 2.655, 9.686], [5.927, 8.546, 11.206], [6.688, 1.162, 6.222], [2.064, 5.604, 10.587], [2.917, 7.122, 7.319], [6.102, 4.021, 12.581], [3.563, 0.186, 19.848], [1.334, 3.678, 19.274], [0.793, 8.273, 15.248], [6.707, 0.339, 23.94], [7.209, 5.968, 16.522], [4.931, 8.947, 18.303], [8.637, 6.115, 22.299], [6.312, 4.633, 18.081], [7.443, 7.176, 18.149], [9.901, 4.075, 21.558], [6.708, 10.08, 16.962], [6.758, 10.188, 19.118], [0.288, 6.415, 15.032], [8.811, 4.469, 17.238], [10.411, 0.648, 17.884], [5.327, 7.024, 19.201], [0.157, 2.458, 20.608], [5.235, 5.915, 22.809], [9.092, 7.679, 20.225], [5.537, 2.368, 20.988], [9.224, 6.83, 16.205], [3.548, 9.506, 22.767], [6.177, 1.234, 15.91], [10.301, 6.023, 20.976], [7.574, 7.693, 21.593], [4.261, 3.014, 19.514], [0.208, 2.357, 16.797], [4.656, 6.221, 12.788], [6.62, 4.916, 23.783], [7.826, 4.524, 14.899], [0.34, 7.616, 22.063], [5.467, 9.958, 22.749], [2.73, 9.21, 18.81], [6.403, 8.542, 20.197], [7.381, 2.782, 21.85], [6.069, 6.204, 20.943], [1.335, 6.013, 16.9], [3.461, 7.83, 20.263], [1.959, 2.578, 21.684], [6.83, 7.68, 15.419], [2.712, 0.65, 21.512], [6.033, 7.986, 22.919], [9.817, 7.418, 13.348], [9.511, 7.756, 18.206], [3.762, 5.502, 18.882], [6.353, 0.371, 21.132], [4.593, 4.202, 21.786], [8.086, 1.901, 16.477], [3.481, 6.647, 23.311], [2.904, 4.244, 20.543], [5.042, 6.63, 17.004], [9.436, 2.812, 15.082], [8.516, 9.372, 22.211], [9.86, 0.907, 21.654], [5.389, 2.496, 17.052], [8.872, 2.502, 23.889], [10.197, 5.859, 18.937], [1.808, 5.741, 21.277], [4.428, 1.393, 22.336], [0.334, 4.352, 17.584], [8.753, 10.079, 19.252], [8.149, 1.031, 22.77], [0.776, 8.545, 19.193], [10.167, 9.458, 20.898], [8.274, 4.158, 22.984], [9.686, 9.458, 17.028], [0.859, 0.675, 19.673], [6.617, 1.758, 19.245], [2.431, 7.774, 22.067], [1.426, 9.705, 21.815], [7.661, 3.036, 18.079], [5.264, 8.598, 16.254], [3.636, 4.298, 14.977], [6.674, 2.224, 14.209], [3.679, 9.49, 12.188], [3.81, 10.255, 13.729], [8.906, 8.981, 15.057], [3.158, 6.163, 16.984], [10.001, 0.939, 14.494], [3.051, 6.005, 14.966], [10.258, 9.9, 12.178], [1.962, 9.314, 15.904], [6.286, 1.684, 11.892], [0.814, 0.516, 13.436], [6.956, 6.19, 11.596], [5.372, 4.508, 15.031], [4.619, 3.885, 17.977], [3.358, 4.263, 16.727], [2.241, 7.062, 12.834], [2.159, 10.32, 14.405], [9.357, 2.447, 19.026]]}, "structure_after_r2SCAN": {"cell_angstrom": [10.5, 10.5, 29.0], "elements": "Si O O Si Si Si Si O O Si Si O Si O O O O O O Si O O Si O O O O Si O Si O Si O O O O O O Si O O O Si O Si O Si Si O Si O Si Si O O Si O O O O O O O Si O Si O O O O O O O O O O Hf O O O O O O Hf Hf O Hf Hf Hf Hf O Hf O O Hf Hf Hf O O O O O O Hf Hf O O O O O O O Hf O O Hf O O O O O Hf O Hf O O O O O O O Hf O Hf O Hf Hf O O O Hf O Hf Hf Al O O Al Ca Al O O O Al Ca Al O O Al O O O O", "tags": "1110011111001010100011011001101010001010101110000111001010011011011101011112112112111111121112112111212211211121221112212111221212211211211122111111111111111111111", "positions_angstrom": [[9.385, 0.399, 10.92], [4.895, 5.02, 10.323], [3.428, 7.708, 10.389], [3.596, 3.694, 6.451], [5.059, 10.08, 8.271], [6.496, 3.935, 14.109], [3.539, 7.02, 13.678], [1.684, 10.486, 17.217], [10.023, 1.875, 10.961], [2.12, 7.141, 11.139], [6.963, 6.134, 8.038], [6.933, 4.547, 8.329], [9.981, 8.253, 11.888], [4.485, 0.013, 5.06], [4.065, 8.362, 14.365], [4.47, 0.942, 7.575], [4.806, 10.51, 15.104], [0.477, 1.61, 7.718], [4.698, 9.013, 7.123], [1.615, 8.083, 6.91], [8.965, 3.146, 13.044], [10.265, 5.835, 9.161], [4.222, 6.594, 6.404], [7.863, 0.422, 11.294], [8.051, 3.553, 10.588], [10.227, 4.294, 7.06], [6.672, 10.283, 8.437], [4.354, 8.941, 10.888], [3.097, 3.645, 13.445], [5.058, 1.201, 6.057], [4.227, 1.378, 12.841], [3.952, 9.093, 5.659], [9.922, 10.332, 9.504], [4.401, 7.62, 5.123], [2.312, 8.982, 5.701], [0.42, 6.954, 6.837], [10.477, 4.376, 11.272], [8.428, 6.353, 7.336], [4.385, 3.606, 9.631], [5.656, 6.439, 7.146], [0.704, 7.88, 10.895], [4.059, 3.789, 7.998], [3.069, 2.434, 12.368], [3.453, 2.916, 10.788], [7.241, 3.258, 9.23], [4.502, 2.638, 5.607], [7.608, 0.792, 7.538], [0.862, 3.185, 7.535], [8.03, 2.126, 8.41], [7.135, 7.619, 10.758], [2.925, 8.262, 16.821], [0.782, 4.875, 9.984], [9.959, 5.845, 7.576], [2.048, 3.235, 6.435], [8.597, 8.213, 11.045], [10.395, 0.1, 7.972], [6.927, 7.214, 9.219], [1.39, 3.783, 8.962], [3.802, 5.15, 5.802], [4.342, 9.994, 9.672], [1.651, 1.697, 12.417], [8.996, 0.065, 7.109], [0.155, 4.464, 15.158], [5.566, 5.419, 11.754], [0.916, 9.347, 7.711], [9.375, 3.233, 11.531], [5.772, 2.673, 9.69], [5.916, 8.596, 11.171], [6.688, 1.162, 6.222], [2.056, 5.652, 10.549], [2.917, 7.122, 7.319], [6.057, 4.071, 12.52], [3.481, 0.286, 19.769], [1.255, 3.785, 19.198], [0.708, 8.371, 15.153], [6.618, 0.452, 23.855], [7.143, 6.056, 16.443], [4.84, 9.046, 18.22], [8.548, 6.228, 22.215], [6.228, 4.735, 18.006], [7.361, 7.27, 18.059], [9.812, 4.188, 21.474], [6.636, 10.173, 16.906], [6.674, 10.297, 19.048], [0.24, 6.493, 14.973], [8.737, 4.55, 17.129], [10.324, 0.743, 17.822], [5.25, 7.124, 19.121], [0.063, 2.572, 20.533], [5.146, 6.028, 22.724], [9.006, 7.786, 20.143], [5.448, 2.481, 20.908], [9.168, 6.921, 16.134], [3.459, 9.62, 22.683], [6.106, 1.324, 15.875], [10.208, 6.134, 20.904], [7.485, 7.806, 21.509], [4.164, 3.119, 19.438], [0.132, 2.46, 16.751], [4.605, 6.278, 12.715], [6.53, 5.03, 23.699], [7.777, 4.608, 14.811], [0.25, 7.729, 21.979], [5.378, 10.071, 22.664], [2.655, 9.314, 18.729], [6.321, 8.651, 20.11], [7.292, 2.895, 21.765], [5.983, 6.308, 20.851], [1.272, 6.117, 16.834], [3.373, 7.94, 20.18], [1.87, 2.692, 21.6], [6.784, 7.774, 15.341], [2.622, 0.763, 21.427], [5.944, 8.099, 22.835], [9.805, 7.421, 13.24], [9.429, 7.852, 18.13], [3.686, 5.611, 18.797], [6.264, 0.484, 21.048], [4.504, 4.315, 21.702], [8.014, 1.985, 16.427], [3.392, 6.76, 23.227], [2.808, 4.345, 20.485], [4.965, 6.727, 16.909], [9.387, 2.904, 15.057], [8.427, 9.486, 22.126], [9.771, 1.02, 21.57], [5.301, 2.606, 16.968], [8.783, 2.616, 23.804], [10.097, 5.954, 18.856], [1.719, 5.854, 21.192], [4.339, 1.506, 22.251], [0.265, 4.465, 17.529], [8.67, 10.193, 19.167], [8.06, 1.144, 22.685], [0.686, 8.663, 19.106], [10.078, 9.568, 20.831], [8.185, 4.271, 22.9], [9.619, 9.549, 16.952], [0.78, 0.807, 19.591], [6.524, 1.865, 19.154], [2.342, 7.887, 21.982], [1.337, 9.818, 21.731], [7.584, 3.145, 18.014], [5.218, 8.688, 16.18], [3.583, 4.38, 14.924], [6.602, 2.302, 14.166], [3.635, 9.514, 12.144], [3.768, 10.296, 13.674], [8.846, 9.045, 14.998], [3.092, 6.259, 16.923], [9.969, 1.022, 14.446], [2.983, 6.08, 14.89], [10.229, 9.942, 12.141], [1.861, 9.4, 15.85], [6.277, 1.735, 11.899], [0.782, 0.582, 13.405], [6.938, 6.247, 11.583], [5.319, 4.613, 14.961], [4.53, 3.989, 17.911], [3.275, 4.351, 16.659], [2.209, 7.149, 12.761], [2.128, 10.386, 14.36], [9.264, 2.57, 18.959]]}, "run_times": ["melt and quench of 2 cells with the learned potential PET-MAD, 64 runs (163 atoms): 1,989 to 5,285 s each on 4 vCPUs (AMD EPYC, Intel Xeon).", "r²SCAN relaxation, 127 runs (163 atoms): 100 to 832 s each on 16 vCPUs (AMD EPYC, Intel Xeon).", "HSE06 single point, 4 runs (163 atoms): 403 to 799 s each on 16 vCPUs (AMD EPYC, Intel Xeon)."]}